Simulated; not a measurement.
{"formula": "Ba(SCN)2", "space_group": "C2/c", "property": "surface energy and band edges", "of": {"face": "(0 0 1)", "termination": "N, with C at 0.42 Å beneath it as cut"}, "method": {"name": "r²SCAN on a slab, with HSE06 for the band edges that are marked so", "program": "dft", "known_error": "In our tests on ten faces, ionisation energies were on average 0.4 eV off in HSE06 and 0.8 in r²SCAN, and up to 1.1 and 1.7 too low (MgO), and seven faces' affinities 0.3 and 0.4 eV off on average, and up to 0.9 and 1.2; the surface energy is untested."}, "notes": ["The band edges are the crystal's own, and leave out the face's states in the gap.", "The cut breaks 5.6 Ba–N (2.83 Å) bonds per nm², for the two new faces together.", "The slab is bare and stoichiometric. A learned potential (PET-OMat) chose its cut and starting positions, from which r²SCAN relaxed it, with its middle held. A reconstruction may have been missed.", "The remaining notes are on the crystal's structure and ground state.", "The gap in r²SCAN is typically 20 to 30% too narrow, by our tests."], "structure": {"cell": {"a": 10.443, "b": 6.86, "c": 8.541, "beta": 89.56}, "sites": [["Ba", "4e", 0, 0.1036, 0.25], ["C", "8f", 0.1204, 0.356, 0.6073], ["N", "8f", 0.0626, 0.2223, 0.5578], ["S", "8f", 0.2011, 0.4617, 0.1777]], "relaxed_in": "r²SCAN", "starting_structure": "a calculated one from the Materials Project", "slab": {"atoms": 42, "thickness_A": 25.6, "surface_cell": {"a": 6.25, "b": 6.25, "gamma": 66.6}}}, "values": {"surface_energy_J_per_m2": 0.2, "ionisation_energy_eV": 6.95, "electron_affinity_eV": 2.59, "ionisation_energy_hse06_eV": 7.4, "electron_affinity_hse06_eV": 2.28, "gap_at_face_eV": 4.16, "filled_surface_states_above_valence_top_eV": 0.2, "tensile_surface_stress_averaged_over_directions_N_per_m": 0.2, "outer_atoms_move_out_from_slab_middle_A": {"N": -0.25}}, "ground_state": {"method": "r²SCAN", "program": "dft", "energy_above_hull_meV_per_atom": 135, "magnetic_order": "none"}, "run_times": {"this_property": ["The learned potential PET-OMat, first guess at the structure, which DFT may not use (14 atoms): 10 s on 4 vCPUs (Intel Xeon).", "The learned potential PET-OMat, screening and relaxations of candidate slabs, 3 runs (at most 128 atoms): from 72 s (1 face) to 7.7 min (15 faces) on 16 vCPUs, summing to 12 min.", "r²SCAN relaxation in a fixed cell, 2 runs (6 k-points, cell with vacuum): 35 s (28 atoms, 7 steps) and 49 s (42 atoms, 5 steps) on 4 vCPUs.", "r²SCAN single point, 5 runs: from 5 s (14 atoms, 48 k-points) to 45 s (42 atoms, 9 k-points, cell with vacuum) on 4 vCPUs, summing to 92 s.", "r²SCAN single point with band energies, 3 runs (cell with vacuum): from 31 s (42 atoms, 9 k-points, bands at 16 k-points) to 66 s (70 atoms, 8 k-points, bands at 17 k-points) on 16 vCPUs (AMD EPYC), summing to 2.3 min.", "r²SCAN single point with band energies (14 atoms, 18 k-points, bands at 1 k-point): 8 s on 4 vCPUs (AMD EPYC).", "HSE06 single point with band energies (14 atoms, 18 k-points, bands at 5 k-points): 16 s on 16 vCPUs (AMD EPYC).", "r²SCAN single point, 2 runs (28 atoms, 4 k-points, cell with vacuum): 17 to 24 s each on 4 vCPUs (AMD EPYC).", "r²SCAN single point, 5 runs (cell with vacuum): from 14 s (28 atoms, 16 k-points) to 43 s (42 atoms, 16 k-points) on 16 vCPUs, summing to 2.0 min.", "HSE06 single point, 3 runs (4 k-points, cell with vacuum): from 22 s (28 atoms) to 51 s (42 atoms) on 16 vCPUs (AMD EPYC), summing to 1.7 min.", "r²SCAN relaxation in a fixed cell, 4 runs (cell with vacuum): from 15 s (28 atoms, 9 k-points, 5 steps) to 51 s (70 atoms, 6 k-points, 5 steps) on 16 vCPUs (AMD EPYC), summing to 2.0 min.", "r²SCAN single point with band energies (14 atoms, 30 k-points, bands at 1 k-point): 6 s on 4 vCPUs (AMD EPYC 9R45).", "Together these used 5.5 vCPU-hours.", "These runs were for 3 cuts of its faces together."]}}